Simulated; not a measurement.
{"formula": "CuHgSeBr", "space_group": "Pmma", "property": "self-trapping of a carrier as a small polaron", "of": {"carrier": "hole"}, "method": {"name": "r²SCAN+rVV10 supercell at one k-point, searched from several distortions in PBEsol, with the carrier's self-interaction avoided by taking its energy from an orbital of the distorted, neutral cell and its forces from a run with a twentieth of it, and corrected for the cell's size", "program": "VASP 6.6.1, with our DFT code for the permittivities, and pydefect 0.10.1 for the correction", "known_error": "In 34 cases in oxides and halides, of which only three were free holes, it agreed with measurement on whether a carrier traps itself."}, "notes": ["A starting distortion around a single atom was calculated for Cu, Se and Br, and for no other element.", "Only a few of the crystal's bonds and sites were distorted, so a trap elsewhere isn't ruled out.", "The values leave out spin–orbit coupling.", "The remaining notes are on the crystal's structure and ground state.", "r²SCAN binds monovalent Cu in halides too weakly against divalent Cu and the metal, by 0.3 to 0.5 eV for each Cu atom in our tests against measurement. So it makes the real CuCl, CuBr and CuI unstable, and halides with less Cu too stable.", "r²SCAN+rVV10 puts Cu's and Ag's filled d levels too high, so such a compound's gap is typically 0.6 to 1.1 eV too narrow, and can close."], "caution": "Some of these results are doubtful; see the notes after them.", "values": {"trapping_energy_eV": 0.0}, "structure": {"cell": {"a": 9.883, "b": 4.264, "c": 9.631}, "sites": [["Cu", "4i", 0.1109, 0, 0.279], ["Hg", "2b", 0, 0.5, 0], ["Hg", "2f", 0.25, 0.5, 0.7152], ["Se", "4j", -0.004, 0.5, 0.7399], ["Br", "2e", 0.25, 0, 0.0486], ["Br", "2e", 0.25, 0, 0.4878]], "relaxed_in": "r²SCAN+rVV10", "starting_structure": "a measured one from the Crystallography Open Database"}, "ground_state": {"method": "r²SCAN+rVV10", "program": "our DFT code", "energy_above_hull_meV_per_atom": 23, "magnetic_order": "none"}, "notes_on_the_results": {"notes": ["The supercell has 48 atoms, and its images lie 9.6 Å apart. In that cell, at one mean-value k-point, away from Γ, VASP relaxed seven starting distortions with PBEsol, and then with r²SCAN+rVV10 the lowest that stayed localised and the likeliest that didn't. In r²SCAN+rVV10, at that k-point, the undistorted cell's highest filled orbital is 73% on Cu, 17% on Se and 8% on Br, counting only what lies within spheres about the atoms.", "No self-trapped hole was found. Held on and around one Cu (one with 2 Br and 2 Se neighbours), it costs 0.08 eV more than a free hole at the valence-band top, and is on the verge of spreading out. So the trapping energy is given as 0, though that cost is within this method's error. A large polaron, wider than the cell, isn't ruled out."]}, "run_times": {"this_property": ["Our DFT code, r²SCAN single point, 2 runs (16 atoms): 16 s (24 k-points) and 31 s (108 k-points) on 4 vCPUs (AMD EPYC).", "Our DFT code, r²SCAN single point with band energies (16 atoms, 72 k-points, bands at 81 k-points): 34 s on 16 vCPUs (AMD EPYC).", "Our DFT code, r²SCAN single point with band energies (16 atoms, 72 k-points, bands at 4 k-points): 26 s on 4 vCPUs (AMD EPYC).", "Our DFT code, r²SCAN DFPT Γ-point phonons, permittivity and Born charges with their ground state (16 atoms, 72 k-points, further k-points of its own for the field's response): 3.1 min on 16 vCPUs (AMD EPYC).", "pydefect, finite-size charge corrections, 2 runs: 3 s each on 4 vCPUs (AMD EPYC)."]}}